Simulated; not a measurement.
{"formula": "CdZn3O4", "space_group": "Pmn2_1", "property": "point defect", "of": {"defect": "N on O's site", "site": ["O", "2a", 0, 0.1585, 0.583]}, "method": {"name": "r²SCAN supercell at one k-point, searched from several starting structures in PBEsol, corrected for its size, and set against HSE06's band edges", "program": "VASP 6.6.1, with our DFT code for the band edges and the permittivity, and pydefect 0.10.1 for the correction", "known_error": "Twenty-four acceptors' levels were 0.26 eV from measured ones on average, and mostly too deep; formation energies were 0.5 eV off for Schottky and Frenkel pairs, nearly all in halides, and a like calculation of neutral oxygen vacancies was 0.8 eV off."}, "notes": ["Charges from +1 to −1 were calculated, in a supercell of 64 atoms whose images lie 10.3 Å apart. There, at one mean-value k-point, away from Γ, VASP relaxed twelve defect structures with PBEsol, and then, with r²SCAN, the best at each charge that the defect held. A relaxation stops, often at its first step in the second functional, once it is predicted to gain under 4 meV more in the first or 8 meV in the second, and that gain is counted. One that runs out of steps may have up to 50 meV left. The size correction (after Kumagai and Oba) uses a static permittivity of 9.7 to 10.6 by axis. Of three sites it is on the one that is lowest at a charge of −1, by 0.14 and 0.21 eV in PBEsol. Its other charges were started only there, and on another site its levels may differ.", "N₂ and O₂ are taken as no richer than at 1000 K and 1 bar, and all else is at 0 K.", "The remaining notes are on the crystal's structure and ground state.", "The gap of an oxide of Zn, Cd, In or tetravalent Sn in r²SCAN is often half the real one."], "caution": "Some of these results are doubtful; see the notes after them.", "structure": {"cell": {"a": 6.657, "b": 5.757, "c": 5.338}, "sites": [["Cd", "2a", 0, 0.1637, 0], ["Zn", "2a", 0, 0.8226, 0.4986], ["Zn", "4b", 0.2486, 0.3361, 0.5005], ["O", "2a", 0, 0.1585, 0.583], ["O", "2a", 0, 0.8025, 0.129], ["O", "4b", 0.2325, 0.6545, 0.6319]], "relaxed_in": "r²SCAN", "starting_structure": "a calculated one from the Alexandria database"}, "values": {"host_band_gap_eV": 1.99, "stable_charges": [0, -1], "transition_levels": [{"charges": "0/-1", "above_valence_band_eV": 1.45, "below_conduction_band_eV": 0.54}], "formation_energy_with_fermi_level_at_valence_band_top_eV": {"+1": 3.11, "0": 3.01, "-1": 4.46}, "formation_energy_with_fermi_level_in_mid_gap_eV": 3.01, "growth_for_these_energies": {"favours_the_defect": "most", "chemical_potentials_from_elements_at_0_K_eV": {"N": -1.03, "O": -2.51}, "in_equilibrium_with": ["the phases into which the crystal would decompose, in its place", "elemental Cd", "N₂ gas at 1000 K and 1 bar", "solid CdO from the Materials Project"]}, "unpaired_electrons": {"0": 1, "-1": 0}, "capture_of_a_carrier": {"charge_before": -1, "captures": "hole", "zero_phonon_line_eV": 1.45, "relaxation_energy_eV": 0.39, "mean_phonon_energy_meV": 41, "huang_rhys_factor": 9.4, "classical_barrier_to_nonradiative_capture_eV": 0.73, "emission_peak_if_radiative_eV": 1.06, "emission_width_at_300_K_eV": 0.36}}, "ground_state": {"method": "r²SCAN", "program": "our DFT code", "energy_above_hull_meV_per_atom": 25, "magnetic_order": "none"}, "notes_on_the_results": {"notes": ["Aligned by the mean electrostatic potential, HSE06's valence-band top lies 0.86 eV below r²SCAN's, and its conduction-band bottom 0.34 eV above r²SCAN's, whose gap is 0.78 eV with the supercell's settings. Unless it is said below, a deep level stays put while those edges move, so its depth changes by that edge's shift.", "No positive state was found to be stable in the gap (though the crossing (+1/0) lies only 0.10 eV inside the valence band).", "At a charge of −1, it has 3 Zn at 1.93 Å and 1 Cd at 2.17 Å, where O had 3 Zn at 1.99 Å and 1 Cd at 2.23 Å. At a charge of 0, with one unpaired electron and 56% of the atoms' spin on one N, it has 3 Zn at 1.96 Å and 1 Cd at 2.28 Å, where O had 3 Zn at 1.99 Å and 1 Cd at 2.23 Å.", "These energies put the crystal 25 meV per atom above its competing phases of other formulas, which is within the functional's error, so it is taken as level with them, which narrows the chemical potentials' range or fixes them.", "At a charge of −1 the defect can capture a hole from the valence-band top, which frees 1.45 eV. The atoms then move, by 2.4 amu^½ Å in mass-weighted distance, and give 0.39 eV to phonons, so the emission peaks at 1.06 eV. Of that relaxation, 0.19 eV is the correction for the cell's size, mostly for the ions' polarisation beyond it. The motion and its forces are only those within the cell. By the forces that set off that motion, the phonons' mean energy is 41 meV, and so the Huang–Rhys factor is 9.4. That makes the band 0.30 eV wide at half its height in the cold, and 0.36 eV at 300 K. The two states' parabolas cross 0.73 eV up, which is the classical barrier to capture without light. Any error in HSE06's gap passes into these energies. Stiff modes rule the phonons' mean energy, so the Huang–Rhys factor is a lower bound. In our tests in GaN, this method's emission peaks were 0.15 to 0.9 eV too low.", "At a charge of +1, where it isn't stable, the last carriers may be the band's own, which only so small a cell holds near the defect. Only the nearest neighbours are listed, so longer bonds may be left out.", "The remaining notes are on the crystal's structure and ground state.", "Learned potentials relaxed some other structures of this formula and put them higher, and DFT didn't calculate them, so one may still be lower."]}, "run_times": {"this_property": ["Our DFT code, r²SCAN single point (16 atoms, 48 k-points): 13 s on 4 vCPUs (Intel Xeon).", "Our DFT code, HSE06 single point (16 atoms, 90 k-points): 2.0 min on 16 vCPUs (Intel Xeon).", "Our DFT code, r²SCAN single point with band energies (16 atoms, 108 k-points, bands at 4 k-points): 26 s on 4 vCPUs (Intel Xeon).", "Our DFT code, r²SCAN DFPT Γ-point phonons, permittivity and Born charges with their ground state (16 atoms, 200 k-points, 990-point k-mesh for the density and further k-points of its own for the field's response): 4.9 min on 16 vCPUs (AMD EPYC).", "pydefect, finite-size charge corrections, 19 runs: 2 to 3 s each on 4 vCPUs (AMD EPYC), summing to 40 s.", "Its runs, timed or not, include those on the perfect crystal, and any on an element, but not those behind its hull of competing phases."]}}